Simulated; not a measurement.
{"formula": "ReO2F3", "space_group": "P2_1/c", "property": "Seebeck coefficient against doping and temperature", "of": {"carriers": "electrons"}, "method": {"name": "Boltzmann equation at a constant relaxation time, on HSE06's bands with spin–orbit coupling, as our own script fitted them to its levels and r²SCAN's", "program": "The DFT code and BoltzTraP2 26.3.1", "known_error": "In our only tests with gaps over 1 eV in r²SCAN, on three oxides and TiCoSb, whose gaps reach 2.2 eV, it fell short of all 14 measured coefficients, typically by a third. Our checks add no k-points between the lines that a note describes, so a value can occasionally be off by several times what they show, above all where many bands cross near an edge, as in a supercell."}, "notes": ["Each mass is that of one parabolic band with as many electrons and the same conductivity or Seebeck coefficient.", "The values without an axis are for grains of all orientations side by side. In so low a symmetry the axes are the conductivity's principal ones, which are found anew at each doping and temperature.", "While one sign of carrier conducts, the coefficient depends on how the relaxation time changes with energy, and not on its length. The second set of values has scattering in proportion to the density of states, which in doped crystals missed measurements by more, nearly always falling short, and sometimes had the wrong sign.", "Doping only moves the Fermi level in the static crystal's bands, which is crude at 10²¹ per cm³. Phonon drag and polarons are left out, and whether the crystal can be so doped or so heated isn't calculated.", "The remaining notes are on the crystal's structure and ground state.", "The gap of a halide in r²SCAN+rVV10 is typically 25 to 35% too narrow, by our tests.", "With spin–orbit coupling a gap in r²SCAN+rVV10 is usually too narrow, so it needn't be nearer the real one than the gap without."], "caution": "Some of these results are doubtful; see the notes after them.", "values": {"net_doping_per_cm3": [1e+18, 1e+19, 1e+20, 1e+21], "seebeck_coefficient_microvolt_per_K": {"300 K": [-799, -601, -402, -202], "600 K": [-842, -644, -445, -246], "900 K": [-869, -671, -472, -273]}, "seebeck_coefficient_with_scattering_by_density_of_states_microvolt_per_K": {"300 K": [-784, -585, -387, -193], "600 K": [-847, -649, -450, -252], "900 K": [-879, -680, -482, -283]}, "seebeck_coefficient_by_axis_microvolt_per_K": {"best conducting": {"300 K": [-800, -601, -403, -201], "600 K": [-837, -639, -440, -240], "900 K": [-863, -664, -466, -266]}, "second": {"300 K": [-804, -606, -408, -211], "600 K": [-855, -657, -458, -259], "900 K": [-884, -686, -487, -289]}, "third": {"300 K": [-785, -587, -389, -194], "600 K": [-844, -645, -447, -249], "900 K": [-872, -673, -475, -276]}}, "conductivity_over_relaxation_time_1e18_per_ohm_m_s": {"300 K": [0.0012, 0.012, 0.12, 1.1], "600 K": [0.00069, 0.0069, 0.068, 0.64], "900 K": [0.0005, 0.005, 0.05, 0.48]}, "conductivity_over_relaxation_time_by_axis_1e18_per_ohm_m_s": {"best conducting": {"300 K": [0.0024, 0.024, 0.23, 2.2], "600 K": [0.0014, 0.013, 0.13, 1.3], "900 K": [0.00096, 0.0096, 0.095, 0.91]}, "second": {"300 K": [0.00079, 0.0079, 0.078, 0.72], "600 K": [0.0005, 0.005, 0.049, 0.47], "900 K": [0.00039, 0.0039, 0.038, 0.37]}, "third": {"300 K": [0.00038, 0.0038, 0.037, 0.33], "600 K": [0.00021, 0.0021, 0.021, 0.2], "900 K": [0.00016, 0.0016, 0.016, 0.15]}}, "fermi_level_above_the_conduction_band_bottom_eV": {"300 K": [-0.2, -0.14, -0.08, -0.01], "600 K": [-0.44, -0.32, -0.2, -0.08], "900 K": [-0.69, -0.51, -0.33, -0.15]}, "conductivity_mass_in_electron_masses": {"300 K": [24, 24, 24, 26], "600 K": [41, 41, 41, 44], "900 K": [56, 56, 57, 59]}, "seebeck_mass_in_electron_masses": {"300 K": [11, 11, 11, 9.8], "600 K": [7.4, 7.4, 7.4, 7.1], "900 K": [6.1, 6.1, 6.1, 5.9]}, "highest_power_factor_over_relaxation_time_1e10_W_per_m_K2_s": {"300 K": 4.4, "600 K": 3.9, "900 K": 3.6}, "doping_at_that_power_factor_per_cm3": {"300 K": 1e+21, "600 K": 1e+21, "900 K": 1e+21}, "seebeck_coefficient_at_that_power_factor_microvolt_per_K": {"300 K": -202, "600 K": -246, "900 K": -273}, "gap_of_these_bands_eV": 5.14}, "structure": {"cell": {"a": 5.363, "b": 4.817, "c": 12.336, "beta": 99.04}, "sites": [["Re", "4e", 0.1813, 0.2208, 0.3682], ["O", "4e", 0.2444, 0.0882, 0.9826], ["O", "4e", 0.3432, 0.5716, 0.9024], ["F", "4e", 0.0445, 0.0408, 0.2125], ["F", "4e", 0.1332, 0.6002, 0.1098], ["F", "4e", 0.4038, 0.1199, 0.7883]], "relaxed_in": "r²SCAN+rVV10", "starting_structure": "a calculated one from the Materials Project"}, "ground_state": {"method": "r²SCAN+rVV10", "program": "dft", "energy_above_hull_meV_per_atom": 0, "magnetic_order": "none"}, "notes_on_the_results": {"notes": ["The electrons are so heavy that they may hop rather than move in bands, which the calculation assumes.", "The bands are r²SCAN's, corrected by a fit to HSE06's own levels at 36 k-points. Near the edges the fit misses a point that is left out of it by about 1 meV, on average.", "The bands have a gap of 5.14 eV.", "The sums count the calculated bands' states within 1.2 eV of the band edges, with BoltzTraP2's limit on the Fermi function's argument (fd._FD_XMAX) set to 60. For the second set, our script finds the mean squared velocity at each energy in bins of 0.005 meV, on up to eight randomly shifted k-meshes.", "BoltzTraP2 interpolated the bands from 582 k-points that symmetry leaves distinct, and misses further points near the edges by about 2 meV. The crystal's lattice planes lie up to 12.2 Å apart, so each k-point near a band edge was put on a line of 16 across the zone, at right angles to those planes. As a check, the sums were repeated with lines of half as many, and with a Fourier series that is smoother from one line to the next, each time with other random shifts. That changes the given tables of Seebeck coefficients and conductivities by 3% or less, with a coefficient's size taken as at least 86 μV/K and at most 500.", "The highest power factor is sought among the dopings of 10¹⁷ to 10²¹ per cm³ that give the coefficient the carriers' own sign, and leave the Fermi level within 0.5 eV of the gap. At 300, 600 and 900 K it is still rising at one of those limits."]}, "run_times": {"this_property": ["r²SCAN single point (24 atoms, 32 k-points): 14 s on 4 vCPUs (AMD EPYC).", "r²SCAN single point (24 atoms, 120 k-points): 15 s on 16 vCPUs (AMD EPYC).", "r²SCAN single point with band energies, 2 runs (24 atoms, 32 k-points): 10 s (bands at 53 k-points) and 14 s (bands at 95 k-points) on 16 vCPUs (AMD EPYC).", "r²SCAN single point with band energies (24 atoms, 32 k-points, bands at 15 k-points): 19 s on 4 vCPUs (AMD EPYC).", "r²SCAN+SOC single point with band energies, 4 runs (24 atoms, 32 k-points): from 13 s (bands at 8 k-points) to 35 s (bands at 40 k-points) on 16 vCPUs (AMD EPYC), summing to 92 s.", "Gaussian-process model of a hybrid's correction to the bands, 3 runs: 1 to 2 s each on 4 vCPUs (AMD EPYC), summing to 4 s.", "HSE06+SOC single point with band energies, 3 runs (24 atoms, 12 k-points, light settings): from 47 s (bands at 12 k-points) to 61 s (bands at 9 k-points) on 32 vCPUs (AMD EPYC), summing to 2.8 min.", "r²SCAN+SOC single point with band energies, 8 runs (24 atoms, 32 k-points): from 35 s (bands at 69 k-points) to 1.8 min (bands at 68 k-points) on 16 vCPUs (Intel Xeon), summing to 8.6 min.", "BoltzTraP2, band interpolation and Boltzmann transport, 3 runs (24 atoms, 24 bands): from 68 s (294 irreducible k-points) to 89 s (582 irreducible k-points) on 4 vCPUs (AMD EPYC), summing to 3.9 min.", "Together these used 4.7 vCPU-hours."]}}